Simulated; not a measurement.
{"formula": "CaSnS3", "space_group": "R-3", "property": "lattice thermal conductivity", "of": {"temperature_K": 600}, "method": {"name": "the phonons' Boltzmann equation with three-phonon, four-phonon and isotope scattering, and wave-like tunnelling between branches, on forces from r²SCAN", "program": "The DFT code, phono3py 4.13 and FourPhonon 1.3, with our own scripts for the force constants", "known_error": "In our test of r²SCAN near 300 K on 7 crystals with such strongly damped phonons, it was typically a factor of 1.4 from the measured value, and mostly too low."}, "notes": ["The crystal is taken as perfectly ordered, and any mixing of its elements on one kind of site, as in a solid solution, would usually lower the conductivity, and greatly if their masses differ widely.", "The conductivity is a mean over directions, for the perfect lattice as it is at 0 K, whether or not that survives to this temperature.", "The force constants were fitted to the forces in 142 randomly displaced supercells, with Born charges found by perturbation theory with r²SCAN.", "The strongest bonds set the cubic forces' share, which says little of a loosely held atom.", "The carriers' medians are weighted by the heat that each mode carries, and that of the free path needn't be the product of the other two. These medians follow whichever modes still carry the heat, so more scattering can raise them.", "Branches are counted from the lowest at each wavevector.", "The phonons' mesh has 1,089 wavevectors, and a listed mode's share of the heat is that of all its equivalent wavevectors together. The modes nearest Γ also stand for the longer waves that the mesh misses, so their shares, and those of the lowest frequencies, depend on the mesh.", "Tunnelling between branches is in the conductivity, and is left out of the shares of the heat and of the medians.", "Wavevectors q are in the reciprocal axes of the conventional cell.", "The values leave out spin–orbit coupling.", "The remaining notes are on the crystal's structure and ground state.", "The gap in r²SCAN is typically 20 to 30% too narrow, by our tests."], "caution": "Some of these results are doubtful; see the notes after them.", "values": {"conductivity_W_per_m_K": 1.9, "conductivity_by_axis_W_per_m_K": {"a": 2.0, "b": 2.0, "c": 1.8}, "isotopically_pure_conductivity_W_per_m_K": 2.0, "conductivity_in_100_nm_grains_W_per_m_K": 1.5, "conductivity_by_axis_within_one_100_nm_grain_W_per_m_K": {"a": 1.6, "b": 1.6, "c": 1.4}, "frequency_below_which_heat_is_carried_in_100_nm_grains_cm-1": {"50%": 53, "90%": 152}, "percent_of_heat_by_the_lowest_three_branches_in_100_nm_grains": 69, "lattice_thermal_diffusivity_mm2_per_s": 1.2, "isochoric_heat_capacity_MJ_per_m3_K": 1.69, "heat_carriers": {"median_free_path_nm": 23, "median_speed_km_per_s": 2.6, "median_lifetime_ps": 7.5, "percent_of_heat_capacity_that_carries_half_the_heat": 0.6}, "frequency_below_which_heat_is_carried_cm-1": {"50%": 41, "90%": 133}, "percent_of_heat_by_frequency_cm-1": {"0 to 20": 10, "20 to 40": 35, "40 to 60": 24, "60 to 80": 8, "80 to 100": 4, "100 to 120": 5, "120 to 140": 4, "140 to 160": 3, "160 to 180": 2, "over 180": 4}, "percent_of_heat_by_branch": {"1": 24, "2": 26, "3": 27, "4": 1, "5": 3, "6": 3, "7 to 30": 16}, "modes_that_carry_the_most_heat": [{"branch": 3, "at": "q = (1/11, 0, 0)", "equivalent_wavevectors": 6, "frequency_cm-1": 29, "speed_km_per_s": 5.4, "lifetime_ps": 32, "percent_of_heat": 8.6}, {"branch": 2, "at": "q = (1/11, 0, 0)", "equivalent_wavevectors": 6, "frequency_cm-1": 17, "speed_km_per_s": 3.1, "lifetime_ps": 41, "percent_of_heat": 3.8}, {"branch": 2, "at": "q = (0, 1/11, 1/3)", "equivalent_wavevectors": 6, "frequency_cm-1": 23, "speed_km_per_s": 2.9, "lifetime_ps": 40, "percent_of_heat": 3.2}, {"branch": 3, "at": "q = (0, 0, 1/3)", "equivalent_wavevectors": 2, "frequency_cm-1": 29, "speed_km_per_s": 4.7, "lifetime_ps": 31, "percent_of_heat": 2.9}, {"branch": 3, "at": "q = (1/11, 0, 1/3)", "equivalent_wavevectors": 6, "frequency_cm-1": 40, "speed_km_per_s": 5.0, "lifetime_ps": 11, "percent_of_heat": 2.5}, {"branch": 3, "at": "q = (0, 1/11, 1/3)", "equivalent_wavevectors": 6, "frequency_cm-1": 41, "speed_km_per_s": 5.0, "lifetime_ps": 10, "percent_of_heat": 2.3}, {"branch": 1, "at": "q = (1/11, 0, 0)", "equivalent_wavevectors": 6, "frequency_cm-1": 11, "speed_km_per_s": 2.2, "lifetime_ps": 50, "percent_of_heat": 2.3}, {"branch": 1, "at": "q = (0, 1/11, 1/3)", "equivalent_wavevectors": 6, "frequency_cm-1": 20, "speed_km_per_s": 2.8, "lifetime_ps": 29, "percent_of_heat": 2.2}], "heat_capacity_weighted_anharmonic_linewidth_percent_of_frequency": 5.0, "cubic_forces_at_classical_thermal_displacements_percent_of_harmonic": 26, "four_phonon_percent_of_heat_carrying_phonons_scattering": 8, "tunnelling_percent_of_conductivity": 16}, "structure": {"cell": {"a": 6.68, "c": 18.642}, "sites": [["Ca", "6c", 0, 0, 0.1431], ["Sn", "6c", 0, 0, 0.3421], ["S", "18f", 0.0166, 0.3812, 0.9214]], "relaxed_in": "r²SCAN", "starting_structure": "a calculated one from the Open Quantum Materials Database"}, "ground_state": {"method": "r²SCAN", "program": "dft", "energy_above_hull_meV_per_atom": 66, "magnetic_order": "none"}, "notes_on_the_results": {"notes": ["The conductivity would be 7% higher without four-phonon scattering, and unchanged in the relaxation-time approximation.", "Our own correction for the longest sound waves, which phono3py's mesh samples poorly, gives 12% of the conductivity.", "The grains' walls are taken to scatter every phonon. The conductivity in grains includes 0.30 W/(m K) of tunnelling, which was calculated again with the walls' scattering added to the modes' widths. The values by axis within one grain include tunnelling.", "Tunnelling isn't calculated again for the mean values without four-phonon scattering and with one isotope of each element, but is held at 0.30 W/(m K).", "By the fitted force constants, the lowest optical mode at Γ is 86 cm⁻¹, moving the atoms mostly along c, with 87% of its kinetic energy on Sn and 11% on S; and the lowest mode of the waves that double the cell, at q = (1/2, 0, 1/2), is 52 cm⁻¹, with 46% of its kinetic energy on Sn, 42% on S and 12% on Ca. A mode can be low because its atoms are heavy, so these shares needn't show which atom is held most loosely.", "At 600 K its phonons are strongly damped. Heat then also shifts their frequencies, which is left out, and can change the value by a third or more.", "A separate calculation of its harmonic spectrum, by frozen waves, found no imaginary mode at its own wavevectors."]}, "run_times": {"this_property": ["Drawing of randomly displaced supercells: 2 s on 4 vCPUs (Intel Xeon).", "r²SCAN single point, 114 runs: from 5 s (40 atoms, 9 k-points) to 34 s (50 atoms, 12 k-points) on 16 vCPUs, summing to 28 min.", "r²SCAN single point, 32 runs (30 atoms): from 14 s to 49 s (both of those: 12 k-points) on 4 vCPUs, summing to 19 min.", "r²SCAN DFPT permittivity and Born charges with their ground state (10 atoms, 4×4×4 k-mesh, further k-points of its own for the field's response): 12 s on 16 vCPUs (Intel Xeon).", "phono3py and FourPhonon, phonon Boltzmann transport with three-phonon scattering and randomly sampled four-phonon processes, after a fit of force constants to given forces (10 atoms, 1,089 three-phonon q-points): 3.9 min on 16 vCPUs (AMD EPYC).", "Together these used 9.9 vCPU-hours."]}}